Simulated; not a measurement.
{"series": "ZnO with 4 Be on cation sites, in a cell of 48 formula units, as a film", "what_changes": "the strain", "about": "These values are gathered from the members' own records, and the series may have further members that aren't given here. A pair of members is compared in the methods that have both. The methods disagree on it if two put it in opposite orders, each by more than any stated margin, and it's otherwise too close to tell if one is within that margin. Signs are counted likewise. A percentage is null where the mean size is within the margin. Agreement between methods doesn't show that they're right.", "quantities": [{"quantity": "the wurtzite phase's gap, in eV", "methods_and_checks": ["DFT, from structures that the learned potential PET-MAD proposed. Each semilocal functional has its own relaxations, and any other method is a single point on those of r²SCAN+rVV10. A film is a bulk cell, strained from its own composition's stress-free wurtzite phase. The gap counts a defect's level. The nearest checks against measurements follow. The HSE06 gap, against AlScN, AlBN, AlYN and ZnMgO films: 12% off on 13 values (mark 10%); the changes are 39% off; 7 of 8 go the right way. This missed our marks."], "members": [{"member": "-3%", "r²SCAN+rVV10": 1.43, "r²SCAN": 1.47, "PBEsol": 0.92, "LDA": 1.03, "HSE06": 2.77}, {"member": "-2%", "r²SCAN+rVV10": 1.45, "r²SCAN": 1.49, "PBEsol": 0.94, "LDA": 1.05, "HSE06": 2.79}, {"member": "-1%", "r²SCAN+rVV10": 1.46, "r²SCAN": 1.5, "PBEsol": 0.95, "LDA": 1.06, "HSE06": 2.8}, {"member": "0%", "r²SCAN+rVV10": 1.47, "r²SCAN": 1.51, "PBEsol": 0.97, "LDA": 1.07, "HSE06": 2.81}, {"member": "1%", "r²SCAN+rVV10": 1.47, "r²SCAN": 1.52, "PBEsol": 0.98, "LDA": 1.08, "HSE06": 2.81}, {"member": "2%", "r²SCAN+rVV10": 1.48, "r²SCAN": 1.52, "PBEsol": 0.98, "LDA": 1.08, "HSE06": 2.81}, {"member": "3%", "r²SCAN+rVV10": 1.48, "r²SCAN": 1.52, "PBEsol": 0.98, "LDA": 1.09, "HSE06": 2.81}], "agreement": {"margin": 0.03, "all methods": {"on_each_member's_sign": {"agree": 7, "disagree": 0}, "on_each_pair's_order": {"agree": 4, "disagree": 0, "too_close_to_tell": 17}}, "r²SCAN against r²SCAN+rVV10": {"on_each_member's_sign": {"agree": 7, "disagree": 0}, "on_each_pair's_order": {"agree": 4, "disagree": 0, "too_close_to_tell": 17}, "mean_difference": 0.0414, "mean_absolute_difference_as_percent_of_the_mean_size": 2.8, "mean_absolute_difference_in_changes_between_members_as_percent_of_their_mean_size": null}, "PBEsol against r²SCAN+rVV10": {"on_each_member's_sign": {"agree": 7, "disagree": 0}, "on_each_pair's_order": {"agree": 4, "disagree": 0, "too_close_to_tell": 17}, "mean_difference": -0.503, "mean_absolute_difference_as_percent_of_the_mean_size": 34.4, "mean_absolute_difference_in_changes_between_members_as_percent_of_their_mean_size": null}, "LDA against r²SCAN+rVV10": {"on_each_member's_sign": {"agree": 7, "disagree": 0}, "on_each_pair's_order": {"agree": 4, "disagree": 0, "too_close_to_tell": 17}, "mean_difference": -0.397, "mean_absolute_difference_as_percent_of_the_mean_size": 27.1, "mean_absolute_difference_in_changes_between_members_as_percent_of_their_mean_size": null}, "HSE06 against r²SCAN+rVV10": {"on_each_member's_sign": {"agree": 7, "disagree": 0}, "on_each_pair's_order": {"agree": 4, "disagree": 0, "too_close_to_tell": 17}, "mean_difference": 1.34, "mean_absolute_difference_as_percent_of_the_mean_size": 91.4, "mean_absolute_difference_in_changes_between_members_as_percent_of_their_mean_size": null}}}, {"quantity": "the barrier to uniform reversal by the layered hexagonal structure, in meV per formula unit", "methods_and_checks": ["DFT, from structures that the learned potential PET-MAD proposed. Each semilocal functional has its own relaxations, and any other method is a single point on those of r²SCAN+rVV10. A film is a bulk cell, strained from its own composition's stress-free wurtzite phase. A barrier is its top over the starting state, so it leaves out the larger climb from any lower structure on the way. Barriers have no measured values. The nearest checks against measurements follow, for r²SCAN+rVV10. The steepest slope of a uniform reversal's energy against its polarisation, in stress-free cells, against alloy films' coercive fields: 4.0 times as large on 9 values (mark 50%). This missed our marks. In clamped AlScN it's 6 times. Films switch by nuclei and moving walls. That slope's relative changes, against those of coercive fields: the changes are 39% off; 12 of 14 go the right way. This met our marks."], "members": [{"member": "-3%", "r²SCAN+rVV10": 362.3, "r²SCAN": 343.7, "PBEsol": 334.7, "LDA": 370.8, "HSE06": 352.4}, {"member": "-2%", "r²SCAN+rVV10": 332.5, "r²SCAN": 316.7, "PBEsol": 309.7, "LDA": 342.3, "HSE06": 329.3}, {"member": "-1%", "r²SCAN+rVV10": 292.8, "r²SCAN": 281.7, "PBEsol": 278.8, "LDA": 307.4, "HSE06": 303.7}, {"member": "0%", "r²SCAN+rVV10": 246.2, "r²SCAN": 239.6, "PBEsol": 240.3, "LDA": 263.8, "HSE06": 264.1}, {"member": "1%", "r²SCAN+rVV10": 202.1, "r²SCAN": 199.4, "PBEsol": 201.5, "LDA": 219.7, "HSE06": 224.6}, {"member": "2%", "r²SCAN+rVV10": 162.5, "r²SCAN": 162.8, "PBEsol": 165.8, "LDA": 179.3, "HSE06": 188.3}, {"member": "3%", "r²SCAN+rVV10": 126.9, "r²SCAN": 129.6, "PBEsol": 133.3, "LDA": 142.7, "HSE06": 155.1}], "agreement": {"margin": 2.0, "all methods": {"on_each_member's_sign": {"agree": 7, "disagree": 0}, "on_each_pair's_order": {"agree": 21, "disagree": 0}}, "r²SCAN against r²SCAN+rVV10": {"on_each_member's_sign": {"agree": 7, "disagree": 0}, "on_each_pair's_order": {"agree": 21, "disagree": 0}, "mean_difference": -7.4, "mean_absolute_difference_as_percent_of_the_mean_size": 3.4, "mean_absolute_difference_in_changes_between_members_as_percent_of_their_mean_size": 9.2}, "PBEsol against r²SCAN+rVV10": {"on_each_member's_sign": {"agree": 7, "disagree": 0}, "on_each_pair's_order": {"agree": 21, "disagree": 0}, "mean_difference": -8.74, "mean_absolute_difference_as_percent_of_the_mean_size": 4.7, "mean_absolute_difference_in_changes_between_members_as_percent_of_their_mean_size": 14.7}, "LDA against r²SCAN+rVV10": {"on_each_member's_sign": {"agree": 7, "disagree": 0}, "on_each_pair's_order": {"agree": 21, "disagree": 0}, "mean_difference": 14.4, "mean_absolute_difference_as_percent_of_the_mean_size": 5.8, "mean_absolute_difference_in_changes_between_members_as_percent_of_their_mean_size": 4.0}, "HSE06 against r²SCAN+rVV10": {"on_each_member's_sign": {"agree": 7, "disagree": 0}, "on_each_pair's_order": {"agree": 21, "disagree": 0}, "mean_difference": 13.2, "mean_absolute_difference_as_percent_of_the_mean_size": 6.9, "mean_absolute_difference_in_changes_between_members_as_percent_of_their_mean_size": 16.2}}}, {"quantity": "the barrier on the lowest free path found, in meV per formula unit", "methods_and_checks": ["DFT, from structures that the learned potential PET-MAD proposed. Each semilocal functional has its own relaxations, and any other method is a single point on those of r²SCAN+rVV10. A film is a bulk cell, strained from its own composition's stress-free wurtzite phase. A barrier is its top over the starting state, so it leaves out the larger climb from any lower structure on the way. On a free path the rows of atoms needn't reverse in step, so its barrier depends on the cell's size. The main method is r²SCAN+rVV10. The other methods have only the saddle that is highest in the main one. Barriers have no measured values. The nearest checks against measurements follow, for r²SCAN+rVV10. The steepest slope of a uniform reversal's energy against its polarisation, in stress-free cells, against alloy films' coercive fields: 4.0 times as large on 9 values (mark 50%). This missed our marks. In clamped AlScN it's 6 times. Films switch by nuclei and moving walls. That slope's relative changes, against those of coercive fields: the changes are 39% off; 12 of 14 go the right way. This met our marks."], "members": [{"member": "-3%", "r²SCAN+rVV10": 76.7, "r²SCAN": 69.0, "PBEsol": 66.9, "LDA": 76.3, "HSE06": 62.0}, {"member": "-2%", "r²SCAN+rVV10": 71.1, "r²SCAN": 64.2, "PBEsol": 62.4, "LDA": 71.3, "HSE06": 57.0}, {"member": "-1%", "r²SCAN+rVV10": 67.7, "r²SCAN": 61.3, "PBEsol": 59.7, "LDA": 68.0, "HSE06": 55.2}, {"member": "0%", "r²SCAN+rVV10": 63.9, "r²SCAN": 58.1, "PBEsol": 56.6, "LDA": 64.3, "HSE06": 53.2}, {"member": "1%", "r²SCAN+rVV10": 59.7, "r²SCAN": 54.6, "PBEsol": 53.3, "LDA": 60.4, "HSE06": 50.9}, {"member": "2%", "r²SCAN+rVV10": 54.2, "r²SCAN": 50.2, "PBEsol": 49.0, "LDA": 55.2, "HSE06": 48.8}, {"member": "3%", "r²SCAN+rVV10": 48.8, "r²SCAN": 45.8, "PBEsol": 44.9, "LDA": 50.2, "HSE06": 46.2}], "agreement": {"margin": 2.0, "all methods": {"on_each_member's_sign": {"agree": 7, "disagree": 0}, "on_each_pair's_order": {"agree": 19, "disagree": 0, "too_close_to_tell": 2}}, "r²SCAN against r²SCAN+rVV10": {"on_each_member's_sign": {"agree": 7, "disagree": 0}, "on_each_pair's_order": {"agree": 21, "disagree": 0}, "mean_difference": -5.56, "mean_absolute_difference_as_percent_of_the_mean_size": 8.8, "mean_absolute_difference_in_changes_between_members_as_percent_of_their_mean_size": 16.9}, "PBEsol against r²SCAN+rVV10": {"on_each_member's_sign": {"agree": 7, "disagree": 0}, "on_each_pair's_order": {"agree": 21, "disagree": 0}, "mean_difference": -7.04, "mean_absolute_difference_as_percent_of_the_mean_size": 11.2, "mean_absolute_difference_in_changes_between_members_as_percent_of_their_mean_size": 21.0}, "LDA against r²SCAN+rVV10": {"on_each_member's_sign": {"agree": 7, "disagree": 0}, "on_each_pair's_order": {"agree": 21, "disagree": 0}, "mean_difference": 0.514, "mean_absolute_difference_as_percent_of_the_mean_size": 1.0, "mean_absolute_difference_in_changes_between_members_as_percent_of_their_mean_size": 5.9}, "HSE06 against r²SCAN+rVV10": {"on_each_member's_sign": {"agree": 7, "disagree": 0}, "on_each_pair's_order": {"agree": 19, "disagree": 0, "too_close_to_tell": 2}, "mean_difference": -9.83, "mean_absolute_difference_as_percent_of_the_mean_size": 15.6, "mean_absolute_difference_in_changes_between_members_as_percent_of_their_mean_size": 45.7}}}, {"quantity": "the polarisation that reverses by the layered hexagonal structure, in μC/cm²", "methods_and_checks": ["DFT, from structures that the learned potential PET-MAD proposed. Each semilocal functional has its own relaxations, and any other method is a single point on those of r²SCAN+rVV10. A film is a bulk cell, strained from its own composition's stress-free wurtzite phase. The nearest checks against measurements follow, for r²SCAN+rVV10. The polarisation, against the remanent one of AlScN, AlBN, AlYN, AlGdN, GaScN and ZnMgO films: 7% off on 15 values (mark 10%); the changes are 37% off; 6 of 6 go the right way. This met our marks."], "members": [{"member": "-3%", "r²SCAN+rVV10": 101.4, "r²SCAN": 100.4, "PBEsol": 101.2, "LDA": 104.5}, {"member": "-2%", "r²SCAN+rVV10": 96.8, "r²SCAN": 95.9, "PBEsol": 96.7, "LDA": 99.7}, {"member": "-1%", "r²SCAN+rVV10": 92.3, "r²SCAN": 91.5, "PBEsol": 92.3, "LDA": 95.1}, {"member": "0%", "r²SCAN+rVV10": 87.9, "r²SCAN": 87.3, "PBEsol": 88.1, "LDA": 90.7}, {"member": "1%", "r²SCAN+rVV10": 83.6, "r²SCAN": 83.2, "PBEsol": 84.0, "LDA": 86.3}, {"member": "2%", "r²SCAN+rVV10": 79.3, "r²SCAN": 79.2, "PBEsol": 80.0, "LDA": 82.1}, {"member": "3%", "r²SCAN+rVV10": 75.0, "r²SCAN": 75.1, "PBEsol": 76.0, "LDA": 77.8}], "agreement": {"margin": 0.3, "all methods": {"on_each_member's_sign": {"agree": 7, "disagree": 0}, "on_each_pair's_order": {"agree": 21, "disagree": 0}}, "r²SCAN against r²SCAN+rVV10": {"on_each_member's_sign": {"agree": 7, "disagree": 0}, "on_each_pair's_order": {"agree": 21, "disagree": 0}, "mean_difference": -0.529, "mean_absolute_difference_as_percent_of_the_mean_size": 0.6, "mean_absolute_difference_in_changes_between_members_as_percent_of_their_mean_size": 4.3}, "PBEsol against r²SCAN+rVV10": {"on_each_member's_sign": {"agree": 7, "disagree": 0}, "on_each_pair's_order": {"agree": 21, "disagree": 0}, "mean_difference": 0.286, "mean_absolute_difference_as_percent_of_the_mean_size": 0.4, "mean_absolute_difference_in_changes_between_members_as_percent_of_their_mean_size": 4.6}, "LDA against r²SCAN+rVV10": {"on_each_member's_sign": {"agree": 7, "disagree": 0}, "on_each_pair's_order": {"agree": 21, "disagree": 0}, "mean_difference": 2.84, "mean_absolute_difference_as_percent_of_the_mean_size": 3.2, "mean_absolute_difference_in_changes_between_members_as_percent_of_their_mean_size": 1.1}}}]}